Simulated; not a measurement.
{"formula": "SrZn3As3", "space_group": "P6_3/m", "property": "optical response and colour of a metal", "method": {"name": "r²SCAN+rVV10", "program": "dft", "known_error": "In our tests on 21 metals, its reflectance near 633 nm missed the measured one by 4 percentage points in the median, but by 19 to 28 in copper, TiN and AuAl₂, and in an earlier test by 38 in VN."}, "notes": ["The spectrum is that of independent particles, without local fields or spin–orbit coupling. The free electrons' damping isn't calculated, but taken as 0.1 eV. The transitions between bands are smeared by 0.1 eV, and their lifetimes, which would smooth peaks and dips, are left out.", "A reflectance is a flat surface's at normal incidence, and the colour is that of its mirror reflection in daylight. They and ε are means over polarisations. The film is free-standing and has that mean ε, and the sunlight is AM1.5G. The sphere is far smaller than the wavelength, and a value for a range is a mean over photon energy. The dip is the lowest clear local minimum from 390 to 750 nm, and its place is only rough.", "The lowest plasmon is taken as the first energy at which ε₁ rises through zero with an ε₂ under 2, or under 5 if that zero is sharp. The strongest peak of energy loss can lie far higher. Over 8 eV ε₁ often grazes zero, so the plasmon can be many eV wide, and another zero could have counted. Its energy hasn't been tested against measurement."], "values": {"unscreened_plasma_energy_of_free_electrons_eV": 2.28, "least_unscreened_plasma_energy_over_polarisations_eV": 2.08, "polarisation_of_plasmon_and_onset": "along c", "lowest_plasmon_eV": 14.12, "interband_onset_eV": null, "reflectance_percent": {"450 nm": 31, "550 nm": 21, "633 nm": 16, "650 nm": 15}, "permittivity_at_633_nm": {"ε1": 4.7, "ε2": 1.9}, "dip_in_reflectance": {"wavelength_nm": 660, "reflectance_percent": 15}, "interband_ε2": {"0.5 eV": 18, "0.75 eV": 14, "1 eV": 9.7, "1.25 eV": 10, "1.5 eV": 5.0, "2 eV": 1.8, "3 eV": 6.2, "5 eV": 11}, "colour_CIELAB": {"L*": 52, "a*": 1, "b*": -17, "C*": 17}, "sunlight_absorbed_by_an_opaque_piece_percent": 68, "daylight_through_a_10_nm_film_percent": 76, "width_of_hyperbolic_range_eV": 0.0, "absorption_of_a_small_sphere_in_water_um2_per_um3": {"400 to 700 nm": 4.6, "700 to 1350 nm": 13}, "mean_interband_ε2_from_800_to_2500_nm": 11}, "structure": {"cell": {"a": 9.73, "c": 4.182}, "sites": [["Sr", "2c", "1/3", "2/3", 0.25], ["Zn", "6h", 0.3915, 0.055, 0.25], ["As", "6h", 0.4079, 0.3149, 0.25]], "relaxed_in": "r²SCAN+rVV10", "starting_structure": "a calculated one from the Alexandria database"}, "ground_state": {"method": "r²SCAN+rVV10", "program": "dft", "energy_above_hull_meV_per_atom": 140, "magnetic_order": "none"}, "notes_on_the_results": {"notes": ["The free electrons' plasma energy is 2.28 eV (2.1 across c and 2.6 along c). The plasmon is given for light polarised along c, where the crystal conducts best. That polarisation's ε₁ first rises through zero at 0.94 eV, but with an ε₂ of 9.4 that is too damped to count as a plasmon. The lowest zero that is sharp, or has little loss, is the plasmon at 14.12 eV. By axis, the lowest plasmons are: 1.63 eV (a zero at 0.93 eV is too damped) across c and none under 8 eV (a zero at 0.94 eV is too damped) along c.", "Up to 8 eV, the mean ε₂ of the transitions between bands has a local peak of 17 at 3.9 eV. For light polarised along c, the ε₂ of the transitions between bands is already over 1 at 0.3 eV, the lowest energy that is looked at, so no onset is given. A clear window, in which it stays under 1 just above the plasmon, is looked for only where the plasmon lies under 5 eV.", "At 633 nm, by axis, ε is 3.5 + 1.7i across c and 7.2 + 2.4i along c. Depending on the polarisation, it reflects 12% across c and 22% along c, a contrast of 10 points.", "Between 0.5 and 5 eV, a small sphere of it in water absorbs with its most prominent peak at 1.56 eV, where its cross-section for each volume is 24 μm² per μm³ and ε is −1.8 + 4.4i for the polarisation that absorbs most. By 5 eV that cross-section has risen further, to 46. The sphere's plasmon needs ε₁ near −3.5 and a small ε₂.", "From 4.17 eV to 4.89 eV, ε₁ is negative for one polarisation and positive for another, and that is the widest of several such stretches. But to count as hyperbolic it has to be larger in size than ε₂ in both, and no such range is 0.05 eV wide. Within that stretch it comes nearest at 4.55 eV, where ε is 2.2 + 11i across c and −2.9 + 16i along c."]}, "run_times": {"this_property": ["r²SCAN+rVV10 single point with independent-particle optics (14 atoms, 275 k-points, 197 bands, k·p interpolation between the k-points): 47 s on 16 vCPUs (AMD EPYC)."]}}